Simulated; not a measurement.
{"formula": "CuAlSnS4", "space_group": "Imma", "property": "large polarons", "method": {"name": "r²SCAN, by Fröhlich's model and Feynman's solution of it, from the band masses, the Born charges and the vibrations at Γ", "program": "dft", "known_error": "In our tests on six simple semiconductors and halides, the electrons' coupling lay within 20% of the value that follows from measurements in five (listed by Devreese, arXiv:cond-mat/0004497) and was half of it in CuCl (whose measured phonon we took from memory), and holes, edges of d or f bands and compounds of Pb, Bi or Po weren't tested."}, "notes": ["Spin–orbit coupling is left out. Where an edge is made of the levels of Sn, other than s levels, it can change that carrier's mass severalfold, and the other values change with the mass.", "Masses are in electron masses, at the polar phonons' energy from each band edge, and α is the Fröhlich coupling. The model leaves out short-range forces, which can trap a carrier whatever its α.", "Here k is in the reciprocal vectors of the cell that is given.", "The remaining notes are on the crystal's structure and ground state.", "r²SCAN puts Cu's and Ag's filled d levels too high, so such a compound's gap is typically 0.6 to 1.1 eV too narrow, and can close."], "caution": "Some of these results are doubtful; see the notes after them.", "values": {"electron_frohlich_coupling": 0.717, "electron_polaron_binding_meV": 29, "electron_polaron_mass_m_e": 0.85, "hole_frohlich_coupling": null, "hole_polaron_binding_meV": null, "hole_polaron_mass_m_e": null, "mean_longitudinal_polar_phonon_meV": 40}, "structure": {"cell": {"a": 7.151, "b": 7.288, "c": 10.189}, "sites": [["Cu", "4e", 0, 0.25, 0.6333], ["Al", "4c", 0.25, 0.25, 0.25], ["Sn", "4a", 0, 0, 0], ["S", "8h", 0, 0.0212, 0.2492], ["S", "8i", 0.2493, 0.25, 0.4903]], "relaxed_in": "r²SCAN", "starting_structure": "a calculated one from the Materials Project"}, "ground_state": {"method": "r²SCAN", "program": "dft", "energy_above_hull_meV_per_atom": 0, "magnetic_order": "none"}, "notes_on_the_results": {"notes": ["ε∞ is 8.07 and ε₀ is 12.7, and 1/ε∞ − 1/ε₀, as a mean over directions, is 0.0450. The longitudinal polar modes that screen most lie between 27 and 51 meV.", "Electrons, at Γ: the conductivity mass is 0.74, and α uses ⟨√m⟩² = 0.72, over 2 bands. Summed over the polar modes, α is 0.72, and with a mean phonon of 40 meV the length √(ħ/2mω) is 11.5 Å. The polaron is bound by 29.0 meV, and its mass is 0.85. By direction and band, the masses run from about 0.32 to 1.8 or more, so one mass stands for them only roughly.", "Holes, at a point near k = (0.2, 0.13, 0.33): the conductivity mass is 0.78, and α uses ⟨√m⟩² = 1.1. Summed over the polar modes, α is 0.89, and with a mean phonon of 40 meV the length √(ħ/2mω) is 9.2 Å. The polaron is bound by 36.3 meV, and its mass is 0.98. With the band's anisotropy, the coupling is taken to add to the polaron's mass as α = 1.23 would in a round band. By direction and band, the masses run from about 0.35 to 4.4 or more, so one mass stands for them only roughly. None of these numbers for the holes counts as a value, since in r²SCAN another valley at a point near k = (0, 0.29, 0), or a flat stretch of the band, lies within 0.05 eV of their edge, and the model leaves that out.", "With so narrow a calculated gap, ε∞ and a light band's mass can be far off, and the polarons' values with them."]}, "run_times": {"this_property": ["r²SCAN DFPT Γ-point phonons, permittivity and Born charges with their ground state (14 atoms, 108 k-points, 432-point k-mesh for the density and further k-points of its own for the field's response): 7.5 min on 4 vCPUs (Intel Xeon 6975P-C).", "r²SCAN single point with band energies, 2 runs (14 atoms, 108 k-points): 8 s (bands at 56 k-points) and 18 s (bands at 393 k-points) on 16 vCPUs (AMD EPYC).", "r²SCAN single point with band energies, 3 runs (14 atoms, 108 k-points): from 11 s (bands at 1 k-point) to 20 s (bands at 21 k-points) on 4 vCPUs (AMD EPYC), summing to 48 s.", "Together these used 40 vCPU-minutes."]}}